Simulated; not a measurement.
{"formula": "SmPtGe", "space_group": "Pnma", "property": "Bader charges", "method": {"name": "r²SCAN, with Bader's analysis of the density", "program": "our DFT code", "known_error": "In our tests on ten compounds of lanthanides with 4f in the core, our DFT code's charge on the lanthanide was 0.03 to 0.08 e higher than VASP's, and no other element's differed by more."}, "notes": ["A Bader charge is not an oxidation state: in a salt it's usually smaller, and in an alloy it also counts how the atoms share the space.", "Our own script averages the atoms' charges, and gives any maximum of the density on a bond between two like atoms of a non-metal or metalloid to those atoms.", "Electrons between the atoms, as in an electride, count as an atom's unless the density has a maximum there.", "The values leave out spin–orbit coupling.", "The remaining notes are on the crystal's structure and ground state.", "Sm is calculated as trivalent, with its 4f electrons held in the core, so their moment and levels are left out. Its PAW file is pslibrary's, regenerated with an added f projector that was set by agreement with VASP.", "The ground state's values with spin–orbit coupling are our DFT code's without it, plus the changes that VASP finds in r²SCAN, since our DFT code can't add it with our PAW files that hold 4f electrons in the core."], "values": {"mean_charges_e": {"Sm": 1.64, "Pt": -1.41, "Ge": -0.23}, "mean_basin_volumes_Å3": {"Sm": 17.6, "Pt": 24.6, "Ge": 18.2}}, "structure": {"cell": {"a": 7.199, "b": 4.402, "c": 7.633}, "sites": [["Sm", "4c", 0.0041, 0.25, 0.2046], ["Pt", "4c", 0.2962, 0.25, 0.9159], ["Ge", "4c", 0.189, 0.25, 0.5876]], "relaxed_in": "r²SCAN", "starting_structure": "a calculated one from the Materials Project"}, "ground_state": {"method": "r²SCAN", "program": "our DFT code", "energy_above_hull_meV_per_atom": 16, "magnetic_order_without_4f_moments": "none"}, "notes_on_the_results": {"notes": ["The remaining notes are on the crystal's structure and ground state.", "The crystal lies 16 meV per atom above another structure of this formula, one from the Materials Project in space group Pmmn."]}, "run_times": {"this_property": ["Our DFT code, r²SCAN single point with Bader charges (12 atoms, 400 k-points): 19 s on 16 vCPUs (AMD EPYC)."]}}